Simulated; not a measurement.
{"formula": "K2Sm2IrO7", "space_group": "R-3c", "property": "magnetic ground state among collinear orders", "method": {"name": "r²SCAN", "program": "our DFT code", "known_error": "On insulators without a U in our tests, it told rightly whether a magnet has a net moment or is an antiferromagnet in 124 of 135, missed measured ordered moments by 0.4 μB on average, and gave an order to 9 of 22 that really have none. Its competing phases and elements may have used one too. Put on one zero, their energies agreed within 0.13 meV per atom in nine of ten, but about one magnetic run in fifty ended in another state."}, "notes": ["The moments are spins alone, and a site's is that within a sphere whose radius is about 0.4 of its atom's shortest bond. That holds only a third to three quarters of a 4d or 5d ion's spin.", "A label such as O2 counts that element's sites, in the structure's order.", "The values with spin–orbit coupling rest on a further run, with no atom moved and the spins started along c. All the others leave it out. That run, and the one without it on the same k-points, are VASP's in r²SCAN, since our DFT code can't add it with our PAW files that hold 4f electrons in the core. VASP's hold them there too.", "Sm is calculated as trivalent, with its 4f electrons held in the core, so their moment and levels are left out. Its PAW file is pslibrary's, regenerated with an added f projector that was set by agreement with VASP.", "Sm's empty 4f level may really lie below the conduction band, and narrow the gap.", "The ground state's values with spin–orbit coupling are our DFT code's without it, plus the changes that VASP finds in r²SCAN, since our DFT code can't add it with our PAW files that hold 4f electrons in the core.", "The magnetic orders were compared without spin–orbit coupling, which is strong on Ir, and can change which is lowest."], "caution": "Some of these results are doubtful; see the notes after them.", "structure": {"cell": {"a": 5.635, "c": 37.738}, "sites": [["K", "12c", 0, 0, 0.0869], ["Sm", "12c", 0, 0, 0.191], ["Ir", "6b", 0, 0, 0], ["O", "6a", 0, 0, 0.25], ["O", "36f", 0.0121, 0.4226, 0.1938]], "relaxed_in": "r²SCAN", "starting_structure": "a calculated one from the Materials Project"}, "values": {"magnetic_order_without_4f_moments": "antiferromagnetic", "kind_of_order_is_decided_in_this_method": true, "net_moment_without_4f_moments_μB_per_formula_unit": 0.0, "site_moments_without_4f_moments_μB": {"Ir": [1.16, -1.16], "O2": [0.17, -0.17]}, "with_spin_orbit": {"sizes_of_spin_moments_without_4f_moments_μB": {"Ir": 1.11, "O": {"from": 0.0, "to": 0.17}}}, "without_it_on_the_same_k_points": {"sizes_of_spin_moments_without_4f_moments_μB": {"Ir": 1.18, "O": {"from": 0.0, "to": 0.17}}}, "list_of_orders": [{"order": "the ground state's order (spins opposed in 2/3 of the Ir–Ir pairs at 5.63 Å and 1/3 at 7.08 Å)", "energy_meV_per_magnetic_atom": -14.3}, {"order": "spins opposed in 2/3 of the Ir–Ir pairs at 5.63 Å and half at 7.08 Å", "energy_meV_per_magnetic_atom": -13.8}, {"order": "spins opposed in 2/3 of the Ir–Ir pairs at 5.63 Å and 2/3 at 7.08 Å", "energy_meV_per_magnetic_atom": -13.4}, {"order": "spins opposed in none of the Ir–Ir pairs at 5.63 Å and all at 7.08 Å", "energy_meV_per_magnetic_atom": -0.2}, {"order": "parallel spins", "energy_meV_per_magnetic_atom": 0}]}, "ground_state": {"method": "r²SCAN", "program": "our DFT code", "energy_above_hull_meV_per_atom": 0}, "notes_on_the_results": {"notes": ["By their coarse meshes of k-points, the list's energies can be several meV off.", "Spins are opposed in 2/3 of the Ir–Ir pairs at 5.63 Å and in 1/3 at 7.08 Å. The spins form alternating (012) layers, 4.7 Å apart.", "This is the lowest state found from seven collinear starts. The list's distances and energies, per Ir, are from rougher runs with fewer k-points, on the structure relaxed from parallel spins. With the full k-points, and relaxed only where that promised a gain, this state lies 14.3 meV per Ir below parallel spins. Relaxing this order promised next to no gain, so its structure is the one to which the parallel start relaxed. The list leaves out further states, from −0.1 up.", "Without a U, the gap in r²SCAN of a compound with moments on an open d shell can be several times too narrow."]}}